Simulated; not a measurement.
{"formula": "Zn3O(SO4)2", "space_group": "P2_1/m", "property": "relaxed structure and formation energy", "method": {"name": "r²SCAN", "program": "dft", "known_error": "On oxides and halides in our tests, it missed measured formation enthalpies by 0.07 eV per atom and volumes by 1% on average. Its competing phases and elements may have used any of our builds. Put on one zero, their energies agreed within 0.13 meV per atom in nine of ten, but about one magnetic run in fifty ended in another state."}, "notes": ["A learned potential took the relaxation's first steps, and DFT finished it. No distortion of lower symmetry was looked for, except any that an order of spins or orbitals brings, so the crystal may be unstable against one.", "The hull is built from a list of measured and predicted phases of these elements, in the same method. Most of those were relaxed by a learned potential and then loosely by DFT, which in a few left the potential's cell as it was.", "A label such as Zn1 counts that element's sites, in the structure's order.", "The formation energy is relative to hcp Zn, orthorhombic S₈ and O₂ molecules.", "Our list of phases has no other structure of this formula, so none was compared.", "The gap in r²SCAN is typically 20 to 30% too narrow, by our tests."], "structure": {"cell": {"a": 7.397, "b": 6.651, "c": 7.934, "beta": 117.83}, "sites": [["Zn", "2a", 0, 0, 0], ["Zn", "2e", 0.1662, 0.25, 0.7778], ["Zn", "2e", 0.3743, 0.25, 0.2572], ["S", "2e", 0.5556, 0.25, 0.7143], ["S", "2e", 0.8489, 0.25, 0.3], ["O", "2e", 0.1301, 0.25, 0.008], ["O", "2e", 0.3983, 0.25, 0.5135], ["O", "2e", 0.4529, 0.25, 0.8351], ["O", "2e", 0.6333, 0.25, 0.2556], ["O", "2e", 0.9775, 0.25, 0.506], ["O", "4f", 0.1085, 0.5698, 0.7869], ["O", "4f", 0.3108, 0.5703, 0.2422]], "relaxed_in": "r²SCAN", "before_relaxation": {"source": "a measured one from the Crystallography Open Database", "space_group": "P2_1/m", "cell": {"a": 7.365, "b": 6.69, "c": 7.851, "beta": 117.21}, "sites": [["Zn", "2a", 0, 0, 0], ["Zn", "2e", 0.1648, 0.25, 0.7737], ["Zn", "2e", 0.3782, 0.25, 0.2537], ["S", "2e", 0.5586, 0.25, 0.7149], ["S", "2e", 0.8501, 0.25, 0.3041], ["O", "2e", 0.1295, 0.25, 0.0068], ["O", "2e", 0.4064, 0.25, 0.5126], ["O", "2e", 0.4492, 0.25, 0.8282], ["O", "2e", 0.6343, 0.25, 0.26], ["O", "2e", 0.973, 0.25, 0.5067], ["O", "4f", 0.1131, 0.5703, 0.7883], ["O", "4f", 0.3113, 0.573, 0.2416]]}}, "values": {"formation_energy_eV_per_atom": -1.571, "energy_above_hull_meV_per_atom": 6, "cohesive_energy_eV_per_atom": 4.13, "band_gap_eV": 4.17, "gap_is_direct": true, "least_direct_gap_eV": 4.17, "density_g_per_cm3": 3.89, "volume_Å3_per_atom": 12.33, "magnetic_order": "none", "dimensions_of_bonding": 3, "is_polar": false, "nearest_neighbours_Å": {"S–O": 1.46, "Zn–O": 1.91}, "neighbours": {"Zn1": "6 O (2 at 1.91, 2 at 2.23 and 2 at 2.25 Å, the nearest two 180° apart) [ZnO₆ octahedron, uneven bonds, angles 82 to 98°]", "Zn2 and Zn3": "5 O at 1.92 to 2.18 Å", "S1 and S2": "4 O at 1.46 to 1.49 Å", "O1": "4 Zn (2 at 1.91, 1 at 1.96 and 1 at 1.97 Å)", "O2, O3, O4 and O5": "1 S at 1.46 to 1.47 Å and 1 Zn at 1.92 to 1.96 Å (S–O–Zn 133 to 176°)", "O6 and O7": "1 S at 1.48 to 1.49 Å and 2 Zn at 2.17 to 2.25 Å"}, "shortest_distances_of_other_pairs_Å": {"Zn–Zn": 3.05}, "lowest_mixture_of_other_formulas": [{"formula": "ZnSO4", "space_group": "Cmcm", "share_of_atoms": 0.857, "formation_energy_eV_per_atom": -1.568, "structure_is_by_analogy": true}, {"formula": "ZnO", "space_group": "P6_3mc", "share_of_atoms": 0.143, "formation_energy_eV_per_atom": -1.636, "structure_is_from": "the Materials Project"}], "energy_above_that_mixture_meV_per_atom": 6}, "measured": ["Measured at an unlisted temperature: a = 7.365 Å, b = 6.690 Å, c = 7.851 Å and β = 117.21° (Bald and Gruehn, Naturwissenschaften 68, 39, 1981; COD 1527112). The relaxed volume is 0.3% larger. In the measured cell, the relaxed fractional coordinates put every atom within 0.07 Å of its measured place.", "Measured on Zn3O(SO4)2 (phase not stated): formation enthalpy -2320.4 kJ/mol, or -1.7178 eV/atom (298 K).", "Measured on Zn3O(SO4)2 (phase not stated): formation enthalpy -2320.4 kJ/mol (298 K).", "Measured: volume 12.29 Å³/atom (diffraction)."], "notes_on_the_results": {"notes": ["Through its 6 O, Zn1 shares edges with 4 Zn, and corners with 2 Zn (Zn–O–Zn 121°) and 4 S. Through their 5 O, Zn2 and Zn3 each share edges with 2 Zn, and corners with 1 Zn (Zn–O–Zn 118°) and 4 S. Through its 4 O, each S shares corners with 6 Zn.", "The ZnSO₄ in the mixture lies 2 meV per atom below a measured form, which is in space group Pnma (COD 9009831).", "The relaxed crystal is itself among the listed phases, one from the Materials Project, and the Materials Project or the COD lists a sample in its space group.", "No moments survive from a start with parallel spins.", "The band gap is direct, at Γ."]}, "run_times": {"relaxation_and_ground_state": ["r²SCAN single point, 2 runs (28 atoms): 8 s (36 k-points, spin-polarised) and 11 s (120 k-points) on 16 vCPUs (AMD EPYC).", "r²SCAN relaxation (28 atoms, 36 k-points, 6 steps): 12 s on 16 vCPUs (AMD EPYC).", "r²SCAN single point with band energies (28 atoms, 36 k-points, bands at 84 k-points): 12 s on 16 vCPUs (AMD EPYC).", "r²SCAN single point with band energies (28 atoms, 36 k-points, bands at 5 k-points): 11 s on 4 vCPUs (AMD EPYC).", "Together these used 12 vCPU-minutes."]}}